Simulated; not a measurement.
{"formula": "AgCd2AlTe4", "space_group": "I-42m", "property": "electric field gradients and quadrupole couplings", "method": {"name": "r²SCAN+rVV10", "program": "dft", "known_error": "In our tests on 74 crystals, 83 quadrupole couplings of various elements lay typically 10% from the measured ones, and within 25% four times in five, though small ones can be far off."}, "notes": ["The gradients are for atoms at rest. Vzz is the tensor's principal value of largest size. A coupling is the size of eQVzz/h, for the isotope's tabulated quadrupole moment Q (Stone, IAEA, INDC(NDS)-0833, 2021).", "Spin–orbit coupling is left out, which can move the gradients at and beside Te. In our tests it moved some heavy elements' by next to nothing, and Bi's in Bi₂Se₃ by over half.", "The remaining notes are on the crystal's structure and ground state.", "r²SCAN+rVV10 puts Cu's and Ag's filled d levels too high, so such a compound's gap is typically 0.6 to 1.1 eV too narrow, and can close.", "With spin–orbit coupling a gap in r²SCAN+rVV10 is usually too narrow, so it needn't be nearer the real one than the gap without."], "caution": "Some of these results are doubtful; see the notes after them.", "structure": {"cell": {"a": 6.431, "c": 12.524}, "sites": [["Ag", "2a", 0, 0, 0], ["Cd", "4d", 0, 0.5, 0.25], ["Al", "2b", 0, 0, 0.5], ["Te", "8i", 0.239, 0.239, 0.3825]], "relaxed_in": "r²SCAN+rVV10", "starting_structure": "a calculated one, made by putting other elements into a structure from the Materials Project or the Crystallography Open Database and relaxing it with the learned potential PET-OMat"}, "values": {"sites": {"Ag": {"Vzz_1e21_V_per_m2": 3.5, "asymmetry": 0.0}, "Cd": {"Vzz_1e21_V_per_m2": -0.69, "asymmetry": 0.0}, "Al": {"Vzz_1e21_V_per_m2": 0.072, "asymmetry": 0.0, "Vzz_axis": "along c", "isotope": "27Al", "quadrupole_coupling_size_MHz": 0.256, "highest_NQR_line_MHz": 0.077}, "Te": {"Vzz_1e21_V_per_m2": 13.4, "asymmetry": 0.9}}}, "ground_state": {"method": "r²SCAN+rVV10", "program": "dft", "energy_above_hull_meV_per_atom": 1, "magnetic_order": "none"}, "notes_on_the_results": {"notes": ["By Löwdin's projections, Al's p orbital along the axis of Vzz holds 0.61 electrons, and the two across it 0.60 each on average. These counts move charge from anions to cations, so they compare only between sites with like neighbours, and to about 0.03 electron. So small an imbalance says little about the gradient.", "Where the asymmetry is near 1, Vzz's sign and axis say little."]}, "run_times": {"this_property": ["r²SCAN+rVV10 single point with electric field gradients (8 atoms, 147 k-points): 34 s on 4 vCPUs (Intel Xeon).", "r²SCAN+rVV10 single point (8 atoms, 147 k-points): 45 s on 4 vCPUs (Intel Xeon).", "Together these used 5.3 vCPU-minutes."]}}